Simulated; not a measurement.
{"formula": "Ag2Au2Al", "space_group": "Cmc2_1", "property": "Mössbauer parameters", "of": {"nucleus": "197Au"}, "method": {"name": "r²SCAN", "program": "dft", "known_error": "Those of linear gold(I) were 11 to 38% too small, and those of square-planar gold(III) up to 1.9 mm/s off, most of all where the measured one is near zero."}, "notes": ["Spin–orbit coupling is left out, which can move the gradients at and beside Au. In our tests it moved some heavy elements' by next to nothing, and Bi's in Bi₂Se₃ by over half.", "The line was fitted to shifts from −1.47 to +2.45 mm/s, so one outside that range may be further off."], "structure": {"cell": {"a": 4.5, "b": 14.442, "c": 5.339}, "sites": [["Ag", "4a", 0, 0.0325, 0], ["Ag", "4a", 0, 0.2279, 0.0892], ["Au", "4a", 0, 0.1576, 0.5866], ["Au", "4a", 0, 0.3907, 0.7421], ["Al", "4a", 0, 0.42, 0.244]], "relaxed_in": "r²SCAN", "starting_structure": "a calculated one from the Alexandria database"}, "values": {"sites": {"Au1": {"isomer_shift_mm_per_s": null, "quadrupole_splitting_mm_per_s": 0.77, "Vzz_1e21_V_per_m2": 6.93, "asymmetry": 0.51, "Vzz_axis": "at 79° to its shortest bond (to Al)"}, "Au2": {"isomer_shift_mm_per_s": null, "quadrupole_splitting_mm_per_s": 1.71, "Vzz_1e21_V_per_m2": 15.8, "asymmetry": 0.33, "Vzz_axis": "at 65° to its shortest bond (to Al)"}}}, "ground_state": {"method": "r²SCAN", "program": "dft", "energy_above_hull_meV_per_atom": 65, "magnetic_order": "none"}, "notes_on_the_results": {"notes": ["The parameters are for atoms at rest. Velocities are for the γ ray of 77.3 keV. The splitting has the sign of eQVzz, for the ground level's tabulated quadrupole moment Q of +547 mb (Stone, IAEA, INDC(NDS)-0833, 2021). A site's number counts its element's sites in the structure's order.", "At Au1 the isomer shift comes out as +2.04 mm/s.", "At Au2 the isomer shift comes out as +2.51 mm/s.", "By Löwdin's projections in the DFT code, Au1's d orbitals hold 9.73 electrons, and dxy + dx²−y² − (dxz + dyz)/2 − dz² is −0.06, with z along the axis of Vzz; Au2's d orbitals hold 9.70 electrons, and dxy + dx²−y² − (dxz + dyz)/2 − dz² is +0.01, with z along the axis of Vzz. These counts move charge from anions to cations, so they compare only between sites with like neighbours, and to about 0.03 electron. A positive imbalance makes Vzz more positive, but uneven p orbitals, which aren't counted, often outweigh it.", "The isomer shift is against a source in Pt, from the density at the nucleus by a straight line that is fitted to the measured shifts of 12 sites. It misses those by nearly a fifth of their range, so the shift isn't given as a value."]}, "run_times": {"this_property": ["r²SCAN single point with electric field gradients (10 atoms, 2,340 k-points): 5.2 min on 4 vCPUs (Intel Xeon).", "r²SCAN single point with electric field gradients on a coarser k-mesh as a check (10 atoms, 1,152 k-points): 91 s on 4 vCPUs (Intel Xeon).", "r²SCAN single point (10 atoms, 540 k-points): 1.7 min on 4 vCPUs (Intel Xeon).", "Together these used 34 vCPU-minutes."]}}